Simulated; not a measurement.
{"formula": "LaOs4Sb12", "space_group": "Im-3", "property": "magnetic order and moments", "units": {"net spin moment": "μB per formula unit"}, "notes": ["A ground state's magnetic order is among collinear orders.", "A ground state's net spin moment is of the spins alone.", "A hybrid's magnetic order is among a few collinear orders from r²SCAN's search.", "The starting structure is a calculated one from the Materials Project, with 17 atoms in the primitive cell.", "Each ground state has the lowest of a few collinear magnetic orders, which needn't be the real crystal's.", "A method without structure_from relaxed the crystal itself. Its time sums all of its runs on this crystal, with any search of magnetic orders. A method with structure_from starts from that ground state, whose runs its time leaves out, and so does one with relaxed_again_from, which then relaxes the crystal by its own method. Runs on elements and free atoms, which many crystals share, are mostly left out too. Machines differ, so like runs' times can differ severalfold. K-points are counted before symmetry."], "calculated": {"the local density approximation": [{"method": "LDA", "program": "our DFT code", "values": {"magnetic order": "none", "net spin moment": 0.0}, "vCPU_hours": 0.1, "longest_run": "Our DFT code, LDA single point with band energies (17 atoms, 5×5×5 k-mesh, bands at 35 k-points): 15 s on 4 vCPUs (AMD EPYC)"}], "GGAs": [{"method": "AM05", "program": "VASP 6.6.1", "values": {"magnetic order": "none", "net spin moment": 0.0}}, {"method": "BLYP", "program": "our DFT code", "values": {"magnetic order": "none", "net spin moment": 0.0}, "vCPU_hours": 0.13, "longest_run": "Our DFT code, BLYP single point (17 atoms, 5×5×5 k-mesh, spin-polarised, light settings): 20 s on 4 vCPUs (AMD EPYC)"}, {"method": "PBE", "program": "our DFT code", "values": {"magnetic order": "none", "net spin moment": 0.0}, "vCPU_hours": 0.1, "longest_run": "Our DFT code, PBE single point (17 atoms, 6×6×6 k-mesh): 15 s on 4 vCPUs (AMD EPYC)"}, {"method": "PBEsol", "program": "our DFT code", "values": {"magnetic order": "none", "net spin moment": 0.0}, "vCPU_hours": 0.11, "longest_run": "Our DFT code, PBEsol single point (17 atoms, 6×6×6 k-mesh): 15 s on 4 vCPUs (AMD EPYC)"}, {"method": "revPBE", "program": "our DFT code", "values": {"magnetic order": "none", "net spin moment": 0.0}, "vCPU_hours": 0.13, "longest_run": "Our DFT code, revPBE single point (17 atoms, 5×5×5 k-mesh, spin-polarised, light settings): 20 s on 4 vCPUs (AMD EPYC)"}, {"method": "RPBE", "program": "our DFT code", "values": {"magnetic order": "none", "net spin moment": 0.0}, "vCPU_hours": 0.11, "longest_run": "Our DFT code, RPBE single point with band energies (17 atoms, 5×5×5 k-mesh, bands at 35 k-points): 15 s on 4 vCPUs (AMD EPYC)"}], "GGAs with dispersion forces": [{"method": "BEEF-vdW", "program": "VASP 6.6.1", "values": {"magnetic order": "none", "net spin moment": 0.0}}, {"method": "optB86b-vdW", "program": "VASP 6.6.1", "values": {"magnetic order": "none", "net spin moment": 0.0}}, {"method": "optB88-vdW", "program": "VASP 6.6.1", "values": {"magnetic order": "none", "net spin moment": 0.0}}, {"method": "PBE+D3", "program": "our DFT code", "values": {"magnetic order": "none", "net spin moment": 0.0}, "vCPU_hours": 0.11, "longest_run": "Our DFT code, PBE+D3 single point (17 atoms, 5×5×5 k-mesh, spin-polarised, light settings): 19 s on 4 vCPUs (AMD EPYC)"}, {"method": "rev-vdW-DF2", "program": "VASP 6.6.1", "values": {"magnetic order": "none", "net spin moment": 0.0}}, {"method": "revPBE+D3", "program": "our DFT code", "values": {"magnetic order": "none", "net spin moment": 0.0}, "vCPU_hours": 0.11, "longest_run": "Our DFT code, revPBE+D3 single point with band energies (17 atoms, 5×5×5 k-mesh, bands at 35 k-points): 15 s on 4 vCPUs (AMD EPYC)"}, {"method": "rVV10", "program": "VASP 6.6.1", "values": {"magnetic order": "none", "net spin moment": 0.0}}, {"method": "vdW-DF-cx", "program": "VASP 6.6.1", "values": {"magnetic order": "none", "net spin moment": 0.0}}, {"method": "vdW-DF2", "program": "VASP 6.6.1", "values": {"magnetic order": "none", "net spin moment": 0.0}}, {"method": "vdW-DF3-opt2", "program": "VASP 6.6.1", "values": {"magnetic order": "none", "net spin moment": 0.0}}], "meta-GGAs": [{"method": "LAK", "program": "VASP 6.6.1", "values": {"magnetic order": "none", "net spin moment": 0.0}}, {"method": "MS2", "program": "VASP 6.6.1", "values": {"magnetic order": "none", "net spin moment": 0.0}}, {"method": "revTPSS", "program": "VASP 6.6.1", "values": {"magnetic order": "none", "net spin moment": 0.0}}, {"method": "r²SCAN", "program": "our DFT code", "values": {"magnetic order": "none", "net spin moment": 0.0}, "vCPU_hours": 0.47, "longest_run": "Our DFT code, r²SCAN single point with density of states (17 atoms, 4×4×4 k-mesh, 8×8×8 k-mesh for the density of states): 41 s on 16 vCPUs (Intel Xeon)"}, {"method": "r²SCAN", "program": "VASP 6.6.1", "values": {"magnetic order": "none", "net spin moment": 0.0}}, {"method": "r²SCAN+D3", "program": "our DFT code", "values": {"magnetic order": "none", "net spin moment": 0.0}, "vCPU_hours": 0.14, "longest_run": "Our DFT code, r²SCAN+D3 single point (17 atoms, 6×6×6 k-mesh): 18 s on 4 vCPUs (AMD EPYC)"}, {"method": "r²SCAN+D4", "program": "our DFT code", "values": {"magnetic order": "none", "net spin moment": 0.0}, "vCPU_hours": 0.18, "longest_run": "Our DFT code, r²SCAN+D4 single point (17 atoms, 5×5×5 k-mesh, spin-polarised, light settings): 23 s on 4 vCPUs (AMD EPYC)"}, {"method": "r²SCAN+rVV10", "program": "our DFT code", "values": {"magnetic order": "none", "net spin moment": 0.0}, "vCPU_hours": 0.56, "longest_run": "Our DFT code, r²SCAN+rVV10 relaxation (17 atoms, 5×5×5 k-mesh, 5 steps): 40 s on 16 vCPUs (Intel Xeon)"}, {"method": "SCAN", "program": "VASP 6.6.1", "values": {"magnetic order": "none", "net spin moment": 0.0}}], "hybrid functionals": [{"method": "B3LYP", "program": "our DFT code", "qualified_as": {"magnetic order": "with moments that are too faint to trust"}, "values": {"magnetic order": "ferromagnetic", "net spin moment": 0.63}, "vCPU_hours": 9.3, "longest_run": "Our DFT code, B3LYP relaxation (17 atoms, 3×3×3 k-mesh, spin-polarised, 5 steps): 7.7 min on 32 vCPUs (Intel Xeon)"}, {"method": "HSE06", "program": "our DFT code", "qualified_as": {"magnetic order": "with moments that are too faint to trust"}, "values": {"magnetic order": "ferromagnetic", "net spin moment": 0.66}, "vCPU_hours": 7.5, "longest_run": "Our DFT code, HSE06 relaxation (17 atoms, 3×3×3 k-mesh, 5 steps): 4.8 min on 16 vCPUs (Intel Xeon)"}, {"method": "HSE06+D3", "program": "our DFT code", "qualified_as": {"magnetic order": "with moments that are too faint to trust"}, "values": {"magnetic order": "ferromagnetic", "net spin moment": 0.65}, "vCPU_hours": 6.8, "longest_run": "Our DFT code, HSE06+D3 relaxation (17 atoms, 3×3×3 k-mesh, spin-polarised, 6 steps): 7.8 min on 16 vCPUs (AMD EPYC)"}, {"method": "HSEsol", "program": "our DFT code", "qualified_as": {"magnetic order": "with moments that are too faint to trust"}, "values": {"magnetic order": "ferromagnetic", "net spin moment": 0.64}, "vCPU_hours": 9.2, "longest_run": "Our DFT code, HSEsol relaxation (17 atoms, 3×3×3 k-mesh, spin-polarised, 6 steps): 9.3 min on 32 vCPUs (AMD EPYC)"}, {"method": "PBE0", "program": "our DFT code", "qualified_as": {"magnetic order": "with moments that are too faint to trust"}, "values": {"magnetic order": "ferromagnetic", "net spin moment": 0.63}, "vCPU_hours": 8.8, "longest_run": "Our DFT code, PBE0 single point (17 atoms, 3×3×3 k-mesh, spin-polarised): 5.7 min on 32 vCPUs (Intel Xeon)"}, {"method": "r²SCAN0", "program": "our DFT code", "values": {"magnetic order": "none", "net spin moment": 0.0}, "vCPU_hours": 16, "longest_run": "Our DFT code, r²SCAN0 relaxation (17 atoms, 3×3×3 k-mesh, 5 steps): 13 min on 16 vCPUs (Intel Xeon)"}, {"method": "r²SCANh", "program": "our DFT code", "qualified_as": {"magnetic order": "with moments that are too faint to trust"}, "values": {"magnetic order": "ferromagnetic", "net spin moment": 0.69}, "vCPU_hours": 5.5, "longest_run": "Our DFT code, r²SCANh relaxation (17 atoms, 3×3×3 k-mesh, 4 steps): 4.6 min on 16 vCPUs (Intel Xeon)"}]}, "without_a_value": [{"methods": ["OFR2 in VASP"], "why": "Our set-up doesn't run it."}]}